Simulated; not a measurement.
{"formula": "TaOBr2Cl", "space_group": "C2/m", "property": "band gap", "method": {"name": "HSE06, without phonons or spin–orbit coupling, but for the values that name the coupling", "program": "dft", "known_error": "In our tests on 25 oxides of early transition metals to which it gave 2 to 4 eV, HSE06 missed the measured gap, mostly an edge of absorption, by 0.4 eV on average, and was usually too wide."}, "notes": ["HSE06's band edges were sought on its k-mesh, at points where the ground state's bands lie at or near their edges, and where its own levels pointed to a narrower gap. So a place that symmetry doesn't fix is usually taken from those bands, and is only rough.", "The change that spin–orbit coupling makes to the gap is from HSE06 made self-consistent with it.", "Coordinates of k are in the reciprocal axes of the conventional cell."], "structure": {"cell": {"a": 12.992, "b": 3.805, "c": 11.246, "beta": 117.29}, "sites": [["Ta", "4i", 0.1217, 0, 0.1972], ["O", "4i", 0.3916, 0, 0.8225], ["Br", "4i", 0.1106, 0, 0.9515], ["Br", "4i", 0.0993, 0, 0.4001], ["Cl", "4i", 0.3186, 0, 0.2861]], "relaxed_in": "r²SCAN+rVV10", "starting_structure": "a calculated one from the Open Quantum Materials Database"}, "values": {"band_gap_eV": 3.41, "gap_type": "indirect", "valence_top_at": "zone-boundary point k = (1, 0, 0)", "conduction_bottom_at": "Γ", "least_direct_gap_eV": 3.48, "least_direct_gap_at": "near k = (0.55, 0, −0.22)", "band_gap_with_spin_orbit_eV": 3.34, "gap_type_with_spin_orbit": "direct, or nearly so", "least_direct_gap_with_spin_orbit_eV": 3.34}, "ground_state": {"method": "r²SCAN+rVV10", "program": "dft", "energy_above_hull_meV_per_atom": 2, "band_gap_eV": 2.69, "band_gap_with_spin_orbit_eV": 2.61, "magnetic_order": "none"}, "run_times": {"this_property": ["HSE06 single point with band energies, 3 runs (10 atoms): from 10 s (24 k-points, bands at 1 k-point) to 20 s (36 k-points, bands at 4 k-points) on 16 vCPUs (Intel Xeon), summing to 44 s.", "HSE06+SOC single point with band energies (10 atoms, 24 k-points, bands at 1 k-point): 54 s on 16 vCPUs (Intel Xeon).", "Together these used 26 vCPU-minutes."]}}